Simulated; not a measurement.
{"material": "GaS on HfSSe", "family": "stacked monolayers of unlike semiconductors", "design": {"first": "HfSSe", "second": "GaS"}, "what": "The band offsets of one monolayer on another. The barrier for an electron is the second sheet's conduction edge less the first's, and for a hole the first's valence edge less the second's. Where a sheet's two faces are of different elements, the one named last faces the other sheet. A polar sheet's free structure may be given either way up. No sheet's stability was tested. Structures are Cartesian, in Å.", "method": "Each free sheet is relaxed in r²SCAN+rVV10 within its structure type, after a rough relaxation in PBEsol. Its band edges against the vacuum are HSE06's, with r²SCAN's shift by spin–orbit coupling. A slightly strained common cell, relaxed in r²SCAN+rVV10, adds the dipole that joining makes. It stands for a twisted or incommensurate stack, on which the spacing and binding depend. The sheets' mixing of states and screening of each other are left out, as are excitons, and an alloy is one ordered cell. All is in VASP, without spin polarisation.", "check_against_measurements": {"summary": "No barrier for electrons was scored against a measurement in this family. Five between dichalcogenides of Mo, W or Pt were missed by 0.07 eV on average (Baranowski 2017, Li 2021, Catanzaro 2023, Zhao 2024, Zhang 2025). The one that was found for another sheet, from MoS₂ into BN, is converted from two measurements for holes that disagree (Xing 2020, Huberich 2026), and the calculation is 1.3 eV under their mean. The barrier for holes failed its check, mostly through doubtful measurements that it missed by up to 2.8 eV, as from WSe₂ into SnS₂ (Zribi 2019). It was 0.4 to 0.5 eV too small into BN from three dichalcogenides (Ulstrup 2019, Sushko 2020, Magorrian 2022), and 0.4 too large from MoSe₂ into PbI₂ (Xiao 2020). From WS₂ into GaS it is 0.97 eV, against 0.58 for stoichiometric GaS and 0.92 for a sulphur-poor film (Lu 2021). The least change below is a guess from those misses. No binding energy was checked.", "properties": {"barrier for electrons": {"bar": "unchecked", "least_change_taken_as_resolved": "0.6 eV"}}, "failed": {"barrier for holes": "an error in a change of 1.12 eV, against a bar of 0.35 and 1.07 for predicting no change, mostly through three doubtful measurements among nine"}}, "first": {"name": "HfSSe", "formula": "HfSeS", "structure_type": "octahedra, like CdI₂", "edges_against_the_facing_vacuum_eV": {"r2SCAN": {"valence": -6.143, "conduction": -4.984}, "HSE06": {"valence": -6.394, "conduction": -4.838}, "HSE06_with_spin_orbit_shift": {"valence": -6.246, "conduction": -4.835}}, "edges_in_this_cell's_zone": ["Γ", "M"], "gap_eV": 1.411, "least_direct_gap_eV": 2.289, "vacuum_rise_from_far_to_facing_side_eV": 0.069, "before_relaxing": {"symbols": ["S", "Hf", "Se"], "cell": [[3.6465, 0.0, 0.0], [-1.82325, 3.157962, 0.0], [0.0, 0.0, 17.129279]], "positions": [[-0.0, 2.105308, 7.0], [0.0, 0.0, 8.438812], [1.82325, 1.052654, 10.129279]]}, "relaxed": {"symbols": ["S", "Hf", "Se"], "cell": [[3.689182, 0.0, 0.0], [-1.844591, 3.194925, 0.0], [0.0, 0.0, 16.992775]], "positions": [[-0.0, 2.12995, 7.0], [-0.0, 0.0, 8.385896], [1.844591, 1.064975, 9.992775]]}}, "second": {"name": "GaS", "formula": "GaS", "structure_type": "like GaSe, with pairs of bonded cations", "edges_against_the_facing_vacuum_eV": {"r2SCAN": {"valence": -6.477, "conduction": -3.628}, "HSE06": {"valence": -6.811, "conduction": -3.51}, "HSE06_with_spin_orbit_shift": {"valence": -6.807, "conduction": -3.509}}, "edges_in_this_cell's_zone": ["0.34 Å⁻¹ from Γ", "M"], "gap_eV": 3.297, "least_direct_gap_eV": 3.82, "vacuum_rise_from_far_to_facing_side_eV": 0.0, "before_relaxing": {"symbols": ["S", "Ga", "Ga", "S"], "cell": [[3.4958, 0.0, 0.0], [-1.7479, 3.027452, 0.0], [0.0, 0.0, 18.517846]], "positions": [[0.0, 2.018301, 7.0], [0.0, 0.0, 8.038923], [0.0, 0.0, 10.478923], [0.0, 2.018301, 11.517846]]}, "relaxed": {"symbols": ["S", "Ga", "Ga", "S"], "cell": [[3.574396, 0.0, 0.0], [-1.787198, 3.095518, 0.0], [0.0, 0.0, 18.595889]], "positions": [[-0.0, 2.063679, 7.0], [-0.0, 0.0, 8.078039], [-0.0, 0.0, 10.51785], [-0.0, 2.063679, 11.595889]]}}, "alignment": "type I, with both carriers lowest in HfSSe", "barriers_from_first_into_second_eV": {"electron": 1.251, "hole": 0.635}, "stack": {"principal_strains": [[-0.0154, -0.0154], [0.0162, 0.0162]], "spacing_A": 3.454, "rigid_binding_meV_per_A2": 13.32, "rise_of_second_sheet_by_the_dipole_eV": -0.075, "before_relaxing": {"symbols": ["S", "Hf", "Se", "S", "Hf", "Se", "S", "Hf", "Se", "S", "Hf", "Se", "S", "Hf", "Se", "S", "Hf", "Se", "S", "Hf", "Se", "S", "Ga", "Ga", "S", "S", "Ga", "Ga", "S", "S", "Ga", "Ga", "S", "S", "Ga", "Ga", "S", "S", "Ga", "Ga", "S", "S", "Ga", "Ga", "S", "S", "Ga", "Ga", "S"], "cell": [[9.61001, 0.0, 0.0], [4.805006, 8.322513, 0.0], [0.0, 0.0, 24.927664]], "positions": [[9.610011, 5.548342, 7.0], [8.237152, 7.133583, 8.385896], [7.550723, 5.152032, 9.992775], [3.432147, 4.359412, 7.0], [11.669299, 5.944652, 8.385896], [10.982869, 3.963101, 9.992775], [6.864293, 3.170481, 7.0], [5.491435, 4.755722, 8.385896], [4.805005, 2.774171, 9.992775], [10.29644, 1.981551, 7.0], [8.923581, 3.566791, 8.385896], [8.237152, 1.585241, 9.992775], [4.118576, 0.79262, 7.0], [2.745717, 2.377861, 8.385896], [2.059288, 0.39631, 9.992775], [12.355728, 7.926203, 7.0], [6.177864, 1.18893, 8.385896], [10.29644, 7.529893, 9.992775], [6.177864, 6.737272, 7.0], [0.0, 0.0, 8.385896], [4.118576, 6.340962, 9.992775], [9.92001, 5.718342, 17.927664], [11.292869, 7.303583, 16.849625], [11.292869, 7.303583, 14.409814], [9.92001, 5.718342, 13.331775], [9.233581, 2.15155, 17.927664], [10.60644, 3.736791, 16.849625], [10.60644, 3.736791, 14.409814], [9.233581, 2.15155, 13.331775], [6.487864, 4.529411, 17.927664], [7.860723, 6.114652, 16.849625], [7.860723, 6.114652, 14.409814], [6.487864, 4.529411, 13.331775], [5.801434, 0.96262, 17.927664], [7.174293, 2.547861, 16.849625], [7.174293, 2.547861, 14.409814], [5.801434, 0.96262, 13.331775], [3.055717, 3.340481, 17.927664], [4.428576, 4.925722, 16.849625], [4.428576, 4.925722, 14.409814], [3.055717, 3.340481, 13.331775], [7.174294, 8.096203, 17.927664], [3.742147, 1.35893, 16.849625], [3.742147, 1.35893, 14.409814], [7.174294, 8.096203, 13.331775], [13.352157, 6.907272, 17.927664], [0.31, 0.17, 16.849625], [0.31, 0.17, 14.409814], [13.352157, 6.907272, 13.331775]]}, "relaxed": {"symbols": ["S", "Hf", "Se", "S", "Hf", "Se", "S", "Hf", "Se", "S", "Hf", "Se", "S", "Hf", "Se", "S", "Hf", "Se", "S", "Hf", "Se", "S", "Ga", "Ga", "S", "S", "Ga", "Ga", "S", "S", "Ga", "Ga", "S", "S", "Ga", "Ga", "S", "S", "Ga", "Ga", "S", "S", "Ga", "Ga", "S", "S", "Ga", "Ga", "S"], "cell": [[9.61001, 0.0, 0.0], [4.805006, 8.322513, 0.0], [0.0, 0.0, 25.04794]], "positions": [[9.610913, 5.547956, 7.000555], [8.237268, 7.133731, 8.413449], [7.555396, 5.154539, 10.043462], [3.429667, 4.357771, 7.000662], [11.667823, 5.94436, 8.415367], [10.9818, 3.963225, 10.049889], [6.865627, 3.171488, 7.001471], [5.493233, 4.754072, 8.412068], [4.806966, 2.77454, 10.04912], [10.29657, 1.98325, 7.0], [8.924657, 3.566034, 8.415708], [8.231856, 1.582489, 10.042493], [4.120052, 0.792231, 7.001189], [2.746334, 2.380313, 8.413511], [2.056668, 0.401897, 10.034375], [12.353926, 7.926598, 7.000249], [6.176492, 1.18849, 8.412407], [10.295751, 7.529669, 10.047839], [6.177891, 6.736061, 7.0], [-0.001095, 0.00011, 8.412275], [4.122094, 6.335791, 10.034176], [9.922608, 5.719715, 18.043565], [11.291077, 7.305853, 16.989436], [11.285876, 7.307583, 14.547786], [9.920468, 5.717316, 13.489679], [9.23275, 2.154165, 18.041069], [10.61077, 3.738913, 16.99206], [10.611743, 3.740168, 14.547347], [9.239748, 2.155811, 13.500524], [6.488072, 4.530191, 18.044359], [7.862847, 6.112132, 16.991038], [7.863893, 6.107781, 14.549243], [6.482962, 4.52854, 13.495237], [5.801808, 0.961883, 18.042831], [7.171651, 2.550321, 16.990353], [7.171628, 2.54897, 14.545912], [5.802843, 0.963175, 13.488425], [3.05741, 3.33883, 18.04794], [4.429762, 4.924198, 16.991555], [4.427853, 4.922042, 14.547989], [3.055627, 3.340246, 13.486259], [7.173337, 8.093094, 18.039513], [3.741831, 1.356387, 16.991088], [3.744449, 1.358918, 14.545717], [7.175427, 8.088129, 13.509189], [13.350071, 6.90658, 18.040293], [0.307422, 0.171181, 16.992519], [0.308729, 0.17323, 14.552537], [13.347825, 6.911999, 13.509605]]}}, "run_times": ["r²SCAN+rVV10 relaxation of a free sheet in VASP, on 9×9 k-points, 2 runs (3 to 4 atoms): 364 to 1,118 s each on 16 vCPUs (AMD EPYC).", "r²SCAN and HSE06 bands of a free sheet in VASP, on 12×12 k-points (3 atoms): 145 s on 16 vCPUs (Intel Xeon).", "r²SCAN bands of a free sheet with spin–orbit coupling in VASP, on 24×24 k-points (3 atoms): 318 s on 16 vCPUs (Intel Xeon).", "r²SCAN and HSE06 bands of a free sheet in VASP, on 18×18 k-points (4 atoms): 616 s on 16 vCPUs (AMD EPYC).", "r²SCAN bands of a free sheet with spin–orbit coupling in VASP, on 36×36 k-points (4 atoms): 1,015 s on 16 vCPUs (AMD EPYC).", "r²SCAN+rVV10 search for the stack's spacing in VASP, on 3×3 k-points (49 atoms): 4,279 s on 16 vCPUs (AMD EPYC).", "r²SCAN+rVV10 relaxation of the stack in VASP, on 3×3 k-points (49 atoms): 3,068 s on 16 vCPUs (AMD EPYC).", "r²SCAN+rVV10 energy and dipole of the stack in VASP, on 3×3 k-points (49 atoms): 838 s on 16 vCPUs (AMD EPYC).", "r²SCAN+rVV10 energy and dipole of the stack's lower sheet in VASP, on 3×3 k-points (21 atoms): 530 s on 16 vCPUs (Intel Xeon).", "r²SCAN+rVV10 energy and dipole of the stack's upper sheet in VASP, on 3×3 k-points (28 atoms): 540 s on 16 vCPUs (AMD EPYC)."]}